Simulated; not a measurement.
{"formula": "K2YPuTe4", "space_group": "P2/m", "property": "orbital make-up of the electronic states", "method": {"name": "r²SCAN+rVV10, with Löwdin's projections of the states", "program": "our DFT code", "known_error": "In our tests on 61 crystals, our DFT code and VASP agreed within 0.05 eV on a centre and 1 point on a share nine times in ten, but another choice of orbitals often changes a share by 10 to 60% of itself, and typically moves a centre by 0.1 eV, or by 0.3 for an early metal's d and 0.7 for a metal's p."}, "notes": ["Our DFT code projects the states on free atoms' orbitals, made orthogonal by Löwdin's method, and our own script averages over energy, so counts and shares are approximate.", "A shell's centre is the mean energy of the middle 80% of its filled states, over all its element's atoms, and its marks are the means around their 10% and 90% points. Its count includes its share of the bonds, so a formally empty shell has one too.", "Energies are from the valence-band top, and states are counted down to −12 eV, or −17 for K 3p, Y 4d, Pu 6d, Te 5s and Te 5p. A shell may have gaps between its marks, so its centre is a mean and needn't be a level. Weight in a distant band can pull a mark far out, and the centre too.", "In reality the 5f states of Pu are much changed by spin–orbit coupling and by correlation, which are left out, so their figures are only a rough guide.", "The shares of the highest filled and the lowest empty state are means over any states that are degenerate with them. Those within 0.3 eV can differ, since a flatter band nearby can outweigh that state.", "The rest of the states lies in shells that aren't named, such as most elements' outer s, or in no orbital, as between the atoms. Most metals' empty p shells aren't projected on, so their neighbours' counts and shares take in part of that weight.", "The d shells of Y and Pu are wide enough to take in part of the neighbours' states, so their weight in the filled states can be too high.", "These states are calculated without spin–orbit coupling, which would split Te 5p.", "The remaining notes are on the crystal's structure and ground state.", "A partly filled 5f shell has several states in r²SCAN, and a calculation can end in one that is up to 0.1 eV per atom above the lowest, with another gap and another ranking of the magnetic orders.", "With moments on an open 5f shell, the gap in r²SCAN+rVV10 was typically one to two thirds of HSE06's in our tests, both without spin–orbit coupling, which may narrow them.", "r²SCAN+rVV10 can choose the wrong magnetic order, or give one to a crystal that really has none."], "caution": "The crystal's structure or ground state is in some doubt; see the notes after the results.", "values": {"filled_shells": {"K 3p": {"electrons_per_atom": 6.0, "centre_eV": -14.0, "lower_mark_eV": -14.1, "upper_mark_eV": -13.9}, "Y 4d": {"electrons_per_atom": 1.8, "centre_eV": null, "lower_mark_eV": null, "upper_mark_eV": -1.4}, "Pu 6d": {"electrons_per_atom": 2.1, "centre_eV": null, "lower_mark_eV": null, "upper_mark_eV": -1.5}, "Pu 5f": {"electrons_per_atom": 5.3, "centre_eV": -0.71, "lower_mark_eV": -1.7, "upper_mark_eV": -0.2}, "Te 5s": {"electrons_per_atom": 1.7, "centre_eV": -10.32, "lower_mark_eV": -10.7, "upper_mark_eV": -9.9}, "Te 5p": {"electrons_per_atom": 4.7, "centre_eV": -1.91, "lower_mark_eV": -3.0, "upper_mark_eV": -0.9}}, "shares_within_0.3_eV_of_the_valence_band_top_percent": {"Pu 5f": 87, "Te 5p": 11, "Y 4d": 1, "the rest": 1}, "shares_within_0.3_eV_of_the_conduction_band_bottom_percent": {"Pu 5f": 87, "Te 5p": 8, "Y 4d": 2, "Pu 6d": 1, "the rest": 1}, "shares_of_the_highest_filled_state_percent": {"Te 5p": 68, "Pu 5f": 30, "Y 4d": 1, "the rest": 1}, "shares_of_the_lowest_empty_state_percent": {"Pu 5f": 91, "Te 5p": 4, "Y 4d": 3, "Pu 6d": 1, "the rest": 1}}, "structure": {"cell": {"a": 7.811, "b": 4.544, "c": 8.479, "beta": 108.03}, "sites": [["K", "1a", 0, 0, 0], ["K", "1e", 0.5, 0.5, 0], ["Y", "1f", 0, 0.5, 0.5], ["Pu", "1g", 0.5, 0, 0.5], ["Te", "2m", 0.2333, 0, 0.7124], ["Te", "2n", 0.2577, 0.5, 0.2863]], "relaxed_in": "r²SCAN+rVV10", "starting_structure": "a calculated one from the Alexandria database"}, "ground_state": {"method": "r²SCAN+rVV10", "program": "our DFT code", "energy_above_hull_meV_per_atom": 0, "magnetic_order": "antiferromagnetic"}, "notes_on_the_results": {"notes": ["Part of Y 4d lies far down, among the s bands, which pull its lower mark down to −8.5 eV, and can pull its centre too, which comes out at −2.54 eV, so neither is given as a value.", "Part of Pu 6d lies far down, among the s bands, which pull its lower mark down to −10.4 eV, and can pull its centre too, which comes out at −3.46 eV, so neither is given as a value.", "The highest energy at which K 3p holds most of the states is −13.88 eV, and the next band begins 2.80 eV above that.", "The remaining notes are on the crystal's structure and ground state.", "The ground state's moments on plutonium are the spins alone, without the orbital moments that spin–orbit coupling brings. The real moments on plutonium, and their order, may be quite different, or they may vanish."]}, "run_times": {"this_property": ["Our DFT code, r²SCAN+rVV10 single point with density of states (16 atoms, 4×4×4 k-mesh, 336-point k-mesh for the density of states, spin-polarised): 3.6 min on 16 vCPUs (Intel Xeon)."]}}